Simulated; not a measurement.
{"formula": "RbAg2PSeS3", "space_group": "Cm", "property": "refractive index and optical absorption", "method": {"name": "r²SCAN by independent particles, moved to HSE06's gap, without excitons, local fields, phonons or spin–orbit coupling", "program": "dft", "known_error": "In our tests on 54 crystals with direct gaps over 1.2 eV, it missed the refractive index measured below the gap by 3% on average, while Abbe numbers were about a quarter too high, and absorption near the edge was often only half the measured."}, "notes": ["Local fields, which are strong in a molecule or a molecular ion, would lower the index most along its bonds, and can halve the birefringence.", "The onsets share the error of HSE06's gap. In our tests on 80 compounds of Cu or Ag, HSE06 missed the measured gap by 0.35 eV on average, and was usually too narrow.", "Coordinates of k are in the reciprocal axes of the conventional cell.", "The remaining notes are on the crystal's structure and ground state.", "r²SCAN puts Cu's and Ag's filled d levels too high, so such a compound's gap is typically 0.6 to 1.1 eV too narrow, and can close."], "values": {"refractive_index_at_long_wavelengths": 2.34, "electronic_permittivity": 5.46, "refractive_index_at_589_nm": 2.48, "refractive_index_at_589_nm_by_polarisation": {"at 17° from a": 2.37, "along b": 2.52, "at 57° from c": 2.54}, "birefringence_at_long_wavelengths": 0.149, "birefringence_at_589_nm": 0.177, "abbe_number": null, "onset_of_direct_absorption_at_1_per_μm_eV": 3.14, "onset_above_band_gap_eV": 1.1, "onset_of_direct_absorption_at_10_per_μm_eV": 3.38, "direct_absorption_at_589_nm_per_μm": 0, "efficiency_of_an_ideal_solar_cell_0.5_μm_thick_by_direct_absorption_percent": 2.3}, "structure": {"cell": {"a": 8.478, "b": 9.489, "c": 6.314, "beta": 130.4}, "sites": [["Rb", "2a", 0, 0, 0], ["Ag", "4b", 0.0136, 0.2546, 0.5354], ["P", "2a", 0.5256, 0, 0.0423], ["Se", "2a", 0.1959, 0, 0.652], ["S", "2a", 0.5432, 0, 0.3828], ["S", "4b", 0.1619, 0.3211, 0.0434]], "relaxed_in": "r²SCAN", "starting_structure": "a calculated one from the Open Quantum Materials Database"}, "ground_state": {"method": "r²SCAN", "program": "dft", "energy_above_hull_meV_per_atom": 6, "magnetic_order": "none"}, "notes_on_the_results": {"notes": ["Every transition is moved up by 0.69 eV, which makes the least direct gap 2.66 eV, as in HSE06. The band gap in HSE06 is 2.04 eV, and without phonons nothing is absorbed between the two.", "The transition across r²SCAN's least direct gap, at the zone-boundary point k = (1, 0, −0.5), is weak: its Kane energy 2|p|²/m is 0.01 eV, as a mean over polarisations. The first transition at that point whose mean Kane energy is 1 eV or more lies 1.33 eV higher.", "Direct absorption that is under 1 per μm, but can still matter in a thick piece, begins at the least direct gap of 2.66 eV.", "Some polarisation reaches 1 per μm at 3.04 eV, and at 3.29 eV all of them do, a spread of 0.25 eV. The first polarisation lies along a and the last at 28° from c, 80° apart.", "Up to 10 eV, the mean ε₂, smoothed by 0.1 eV, has peaks of 6.3 at 4.8 eV, 6.5 at 5.9 eV and 6.6 at 8.6 eV.", "The mean index rises by 0.1276 from 656 to 486 nm, for an Abbe number of 11.6, which doesn't count, since the crystal absorbs at or near those wavelengths.", "Sunlight (AM1.5G) offers 13.7 mA/cm² above the band gap of 2.04 eV, of which a film 500 nm thick on a mirror, with no reflection at its front, absorbs 1.5 by direct transitions. With only the radiative loss of a perfect absorber with that gap, a film's efficiency would be 2.3%. With so indirect a gap a real film also absorbs with a phonon's help, as silicon does, and could be far more efficient."]}, "run_times": {"this_property": ["HSE06 single point with band energies (8 atoms, 80 k-points, bands at 2 k-points): 29 s on 16 vCPUs (Intel Xeon).", "r²SCAN single point with independent-particle optics (8 atoms, 90 k-points, 80 bands, k·p interpolation between the k-points): 37 s on 4 vCPUs (AMD EPYC).", "r²SCAN single point with independent-particle optics (8 atoms, 90 k-points, 1 k-point for the optics, 15 empty bands): 13 s on 4 vCPUs (AMD EPYC).", "Together these used 11 vCPU-minutes."]}}